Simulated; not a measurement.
{"formula": "C6H12Ga4O18P6", "space_group": "P-1", "property": "Bader charges", "method": {"name": "r²SCAN+rVV10, with Bader's analysis of the density", "program": "our DFT code", "known_error": "In our tests on over 100 crystals, our DFT code's and VASP's mean charges of an element differed by 0.01 e in the median, and by about 0.3 e at most, in perchlorates, where our DFT code's match a calculation with all the electrons."}, "notes": ["Sites are numbered by element in the order of the structure's list, and are given only where an element's atoms differ by 0.05 e or more.", "A Bader charge is not an oxidation state: in a salt it's usually smaller, and in an alloy it also counts how the atoms share the space.", "Our own script averages the atoms' charges, and gives any maximum of the density on a bond between two like atoms of a non-metal or metalloid to those atoms.", "The remaining notes are on the crystal's structure and ground state.", "The gap in r²SCAN+rVV10 is typically 20 to 30% too narrow, by our tests."], "values": {"mean_charges_e": {"Ga": 2.09, "H": 0.06, "C": -0.69, "P": 3.69, "O": -1.51}, "charges_of_unlike_sites_e": {"Ga1": 2.05, "Ga2": 2.12}, "mean_basin_volumes_Å3": {"Ga": 8.2, "H": 6.2, "C": 10.4, "P": 3.4, "O": 16.4}}, "structure": {"cell": {"a": 5.083, "b": 7.991, "c": 12.293, "alpha": 91.52, "beta": 100.61, "gamma": 90.55}, "sites": [["Ga", "2i", 0.0051, 0.1147, 0.2389], ["Ga", "2i", 0.4569, 0.4408, 0.6901], ["H", "2i", -0.0298, 0.3863, 0.9596], ["H", "2i", 0.0589, 0.8334, 0.042], ["H", "2i", 0.2386, 0.8944, 0.4882], ["H", "2i", 0.4318, 0.1421, 0.9466], ["H", "2i", 0.4148, 0.9839, 0.6131], ["H", "2i", 0.4642, 0.3608, 0.9487], ["C", "2i", 0.0534, 0.2709, 0.9318], ["C", "2i", 0.3535, 0.2578, 0.9775], ["C", "2i", 0.4382, 0.934, 0.5316], ["P", "2i", 0.004, 0.7331, 0.2169], ["P", "2i", 0.3646, 0.2512, 0.4494], ["P", "2i", 0.4416, 0.2592, 0.1256], ["O", "2i", 0.0889, 0.2062, 0.3764], ["O", "2i", 0.1111, 0.0997, 0.7483], ["O", "2i", 0.1454, 0.4156, 0.7475], ["O", "2i", 0.2567, 0.7761, 0.8517], ["O", "2i", 0.2904, 0.1106, 0.1662], ["O", "2i", 0.3029, 0.7296, 0.2642], ["O", "2i", 0.3046, 0.3153, 0.5587], ["O", "2i", 0.3725, 0.4268, 0.1726], ["O", "2i", 0.475, 0.6308, 0.6097]], "relaxed_in": "r²SCAN+rVV10", "starting_structure": "a measured one from the Crystallography Open Database"}, "ground_state": {"method": "r²SCAN+rVV10", "program": "our DFT code", "energy_above_hull_meV_per_atom": 9, "magnetic_order": "none"}, "run_times": {"this_property": ["Our DFT code, r²SCAN+rVV10 single point with Bader charges (46 atoms, 96 k-points): 43 s on 16 vCPUs (AMD EPYC)."]}}